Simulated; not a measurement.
{"formula": "La2Co2SnGeC", "space_group": "Cm", "property": "orbital make-up of the electronic states", "method": {"name": "r²SCAN, with Löwdin's projections of the states", "program": "our DFT code", "known_error": "In our tests on 61 crystals, our DFT code and VASP agreed within 0.05 eV on a centre and 1 point on a share nine times in ten, but another choice of orbitals often changes a share by 10 to 60% of itself, and typically moves a centre by 0.1 eV, or by 0.3 for an early metal's d and 0.7 for a metal's p."}, "notes": ["Our DFT code projects the states on free atoms' orbitals, made orthogonal by Löwdin's method, and our own script averages over energy, so counts and shares are approximate.", "A shell's centre is the mean energy of the middle 80% of its filled states, over all its element's atoms, and its marks are the means around their 10% and 90% points. Its count includes its share of the bonds, so a formally empty shell has one too.", "Energies are from the Fermi level, and states are counted down to −12 eV, or −17 for La 5d, Sn 5s, Sn 5p, Ge 4s, Ge 4p and C 2p. A shell may have gaps between its marks, so its centre is a mean and needn't be a level. Weight in a distant band can pull a mark far out, and the centre too.", "Densities of states are of both spins, and are converged to about 5%, except beside narrow peaks and in dips. Those at the Fermi level are averaged over about 0.1 eV, so beside a steep edge they take in its tail.", "The rest of the states lies in shells that aren't named, such as most elements' outer s, or in no orbital, as between the atoms. Most metals' empty p shells aren't projected on, so their neighbours' counts and shares take in part of that weight.", "The d shell of La is wide enough to take in part of the neighbours' states, so its weight in the filled states and at the Fermi level can be too high.", "The f shell of La is empty in the free atom, so its count is mixed in from other states, and its weight in the filled states and at the Fermi level depends much on the projection.", "These states are calculated without spin–orbit coupling, which would split Sn 5p.", "The remaining notes are on the crystal's structure and ground state.", "r²SCAN puts the magnetic metals Cr, Fe and Co too low in energy beside many of their compounds, so one that has been made can seem unstable, most of all where that element is among its competing phases."], "values": {"filled_shells": {"La 5d": {"electrons_per_atom": 2.1, "centre_eV": null, "lower_mark_eV": null, "upper_mark_eV": -0.4}, "La 4f": {"electrons_per_atom": 0.2, "centre_eV": -1.92, "lower_mark_eV": -5.5, "upper_mark_eV": -0.3}, "Co 3d": {"electrons_per_atom": 7.9, "centre_eV": -1.97, "lower_mark_eV": -4.1, "upper_mark_eV": -0.7}, "Sn 5s": {"electrons_per_atom": 1.4, "centre_eV": -7.6, "lower_mark_eV": -8.9, "upper_mark_eV": -4.6}, "Sn 5p": {"electrons_per_atom": 2.8, "centre_eV": -2.5, "lower_mark_eV": -4.8, "upper_mark_eV": -0.7}, "Ge 4s": {"electrons_per_atom": 1.5, "centre_eV": -8.67, "lower_mark_eV": -9.4, "upper_mark_eV": -5.4}, "Ge 4p": {"electrons_per_atom": 2.9, "centre_eV": -2.68, "lower_mark_eV": -4.7, "upper_mark_eV": -0.8}, "C 2p": {"electrons_per_atom": 3.1, "centre_eV": -4.05, "lower_mark_eV": -5.1, "upper_mark_eV": -1.9}}, "states_at_the_fermi_level_per_eV_per_atom": 0.56, "mean_states_per_eV_per_atom_in_ranges_from_the_fermi_level": {"−1.5 to 0 eV": 0.91, "−0.3 to 0 eV": 0.58, "0 to 0.3 eV": 0.51, "0 to 1.5 eV": 0.62}, "shares_at_the_fermi_level_percent": {"Co 3d": 41, "La 5d": 26, "Sn 5p": 10, "Ge 4p": 8, "C 2p": 5, "La 4f": 4, "the rest": 5}, "states_at_the_fermi_level_per_eV_per_atom_of_its_element": {"La 5d": 0.51, "La 4f": 0.075, "Co 3d": 0.81, "Sn 5s": 0.014, "Sn 5p": 0.37, "Ge 4s": 0.017, "Ge 4p": 0.32, "C 2p": 0.2}}, "structure": {"cell": {"a": 11.192, "b": 4.252, "c": 7.316, "beta": 128.05}, "sites": [["La", "2a", 0, 0, 0], ["La", "2a", 0.1121, 0, 0.6373], ["Co", "2a", 0.3641, 0, 0.5576], ["Co", "2a", 0.7255, 0, 0.0764], ["Sn", "2a", 0.3796, 0, 0.2149], ["Ge", "2a", 0.7392, 0, 0.426], ["C", "2a", 0.5472, 0, 0.8132]], "relaxed_in": "r²SCAN", "starting_structure": "a calculated one from the Open Quantum Materials Database"}, "ground_state": {"method": "r²SCAN", "program": "our DFT code", "energy_above_hull_meV_per_atom": 51, "magnetic_order": "none"}, "notes_on_the_results": {"notes": ["Part of La 5d lies far down, among the s bands, which pull its lower mark down to −8.1 eV, and can pull its centre too, which comes out at −2.61 eV, so neither is given as a value.", "Within 1.5 eV of the Fermi level the density of states, per eV and atom and averaged over about 0.1 eV, is highest (1.88) at the lower end of that range. Within 1.5 eV of the Fermi level it is lowest (0.48) at +0.90 eV."]}, "run_times": {"this_property": ["Our DFT code, r²SCAN single point with density of states (7 atoms, 10×10×10 k-mesh, 18×18×18 k-mesh for the density of states): 2.2 min on 16 vCPUs (AMD EPYC)."]}}